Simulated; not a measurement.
{"formula": "K2PdBr4F2", "space_group": "C2/m", "property": "spin–orbit splittings at the band edges", "method": {"name": "r²SCAN with spin–orbit coupling", "program": "dft", "known_error": "In our tests on 11 semiconductors with no atom heavier than tellurium, r²SCAN's split-off energies were typically 5% under the measured ones (in Carrier and Wei, arXiv:cond-mat/0403409), while its gaps are usually too narrow, and its spin splittings have had only one test against measurement (Sakano et al., arXiv:1205.3005)."}, "notes": ["The bands, and so the gap, were made self-consistent with spin–orbit coupling, with no atom moved.", "The crystal has an inversion, which with time reversal keeps every level twofold, so no band's spins are split.", "Coordinates of k are in the reciprocal axes of the conventional cell."], "caution": "The crystal's structure or ground state is in some doubt; see the notes after the results.", "values": {"r²SCAN_gap_without_the_coupling_eV": 0.68, "r²SCAN_gap_with_the_coupling_eV": 0.69, "valence_top_at": "Γ", "conduction_bottom_at": "zone-boundary point k = (0.5, 0.5, −0.5)", "valence_spin_splitting_meV": 0, "valence_spin_splitting_coefficient_α_eV_Å": 0, "conduction_spin_splitting_meV": 0, "conduction_spin_splitting_coefficient_α_eV_Å": 0}, "structure": {"cell": {"a": 11.47, "b": 7.066, "c": 7.037, "beta": 127.31}, "sites": [["K", "4i", 0.2504, 0, 0.8117], ["Pd", "2a", 0, 0, 0], ["Br", "8j", 0.036, 0.2464, 0.2799], ["F", "4i", 0.208, 0, 0.1438]], "relaxed_in": "r²SCAN+rVV10", "starting_structure": "a calculated one, made by putting other elements into a structure from the Materials Project or the Crystallography Open Database and relaxing it with the learned potential PET-OMat"}, "ground_state": {"method": "r²SCAN+rVV10", "program": "dft", "energy_above_hull_meV_per_atom": 49, "magnetic_order": "none"}, "notes_on_the_results": {"notes": ["Without the coupling, neither edge is a threefold level that lies clear of the other bands, so no split-off energy is given.", "The remaining notes are on the crystal's structure and ground state.", "In our tests on compounds of Rh, Ir, Pd, Pt or Au with oxygen or a halogen, so narrow a gap in r²SCAN+rVV10 was typically 45 to 65% narrower than HSE06's, which may itself be too wide."]}, "run_times": {"this_property": ["r²SCAN single point, 2 runs (9 atoms): 9 s (48 k-points) and 19 s (192 k-points) on 4 vCPUs (Intel Xeon).", "r²SCAN single point with band energies (9 atoms, 105 k-points, bands at 150 k-points): 5 s on 16 vCPUs (AMD EPYC).", "r²SCAN single point with band energies (9 atoms, 105 k-points, bands at 17 k-points): 15 s on 4 vCPUs (Intel Xeon).", "r²SCAN+SOC single point with band energies (9 atoms, 4×4×4 k-mesh, with a search for the band edges over many further k-points): 30 s on 16 vCPUs (Intel Xeon).", "Together these used 12 vCPU-minutes."]}}